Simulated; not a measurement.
{"material": "ZrO2 with Ba on 3.12% of the cation sites and compensating vacancies on 1.56% of the O sites, as a (111) film at +2% biaxial strain", "series": ["Fluorite oxides with 1 Ba on cation sites and 1 anion vacancy, in a cell of 32 formula units, as a (111) film at +2% strain: the host changes", "ZrO2 with 1 X on cation sites and 1 anion vacancy, in a cell of 32 formula units, as a (111) film at +2% strain: the element X changes", "ZrO2 with 1 Ba on cation sites and 1 anion vacancy, in a cell of 32 formula units, as a (111) film: the strain changes", "ZrO2 with n Ba on cation sites and n anion vacancies, in a cell of 32 formula units, as a (111) film at +2% strain: the number n changes"], "method": "Plane-wave PAW DFT in our DFT code, with static nuclei, in a neutral periodic cell of 32 formula units, Zr31BaO63. Structures were searched with the learned potential PET-MAD, which also proposed the steps, and relaxed on r²SCAN+rVV10's forces at the k-point (¼, ¼, ¼). Values in r²SCAN, PBEsol and LDA are each relaxed again in that functional, on its own lattice, and HSE06's are single points on the r²SCAN+rVV10 structures. Energies, gaps and charges are taken on four k-points that include Γ, after a search for lower electronic states, which also tries spin in the main method, and in the others if the gap is narrow. A gap is between the last filled and the first empty level there, a defect's included. The smooth cutoff is centred at 570 eV, or 510 eV in HSE06. The film is a bulk cell with no surfaces, whose plane is held at this strain from the same composition's stress-free polar phase (positive is tensile). It can stretch and shear out of that plane. The polar phase's long axis is a, its polar and spacer layers alternate along b, and its polar axis is c. Space groups are those of the pure oxides. The starting state was tested for a plateau by relaxing its atoms further, towards 0.001 eV/Å, and then its cell if they moved, and any fall of over 0.5 meV per formula unit was kept. The reversed states and any minimum on a route weren't tested so. The cations are in one fixed quasi-random arrangement. Coordinations are Hoppe's effective ones, with their weighted bond lengths. The dopants' and vacancies' sites aren't searched again in the reversed state, so it can differ in energy. Uniform reversal is a climbing elastic band on which the rows of anions along c are held in step, as is the ions' net shift along a and b. The atoms are otherwise free. A barrier is its top over the starting state. That top wasn't tested for a second unstable direction, so a lower way may lie beside it. The polarisation is half the charge that a reversal moves along c, by Berry phases. Those phases, and the images' and the reversed state's energies, are at (¼, ¼, ¼). The steepest slope is the field along c at which the band's own path would run downhill throughout. Nothing is relaxed in a field, so it only estimates the intrinsic coercive field. Real films switch by nuclei and moving walls, at lower fields. The free path holds no atoms, and its barrier depends on the cell's size. It was searched with PET-MAD, on which its way between the saddles rests. The other methods have only the saddle that is highest in the main one.", "known_errors": ["The checks against measurements give mean differences, for r²SCAN+rVV10 unless another method is named. Our marks were set beforehand. A value's is in brackets, and changes between compositions or stresses have to be within 50% of their size, with 80% going the right way.", "The polarisation by the tetragonal route, against spontaneous ones inferred from Y-doped HfO2 films: 12% off on 3 values (mark 20%). This met our marks.", "That polarisation, against √3 times the remanent one of (111) HfO2 films with Ce, Y or Zr: 2.1 times as large on 5 values (mark 20%); the changes are 46% off; 2 of 2 go the right way. This missed our marks. A remanent value counts only the part of a film that is polar and switches.", "The steepest slope of a uniform reversal's energy against its polarisation, on the route where it's least, against the coercive fields along c of (111) HfO2 films with Ce, Y or Zr: 7.7 times as large on 5 values (mark 50%). This missed our marks. Films switch by nuclei and moving walls.", "Barriers have no measured values. Other dopants weren't checked, nor the effects of vacancies or strain.", "VASP's r²SCAN+rVV10 differs by 4% on 22 barriers (of 74 meV per formula unit on average).", "In undoped crystals, on 24 barriers (of 106 meV per formula unit on average), the differences from the RPA are 5% for r²SCAN+rVV10, 7% for r²SCAN, 5% for PBEsol, 9% for LDA and 12% for HSE06.", "The free path is searched twice, the second time harder, and the lower sound one is kept. ", "Our DFT code warns that the Berry phases' mesh is coarse, but 2×2×4 k-points changed 15 polarisations by 0.3% at most.", "Another quasi-random arrangement of the dopants changed 48 uniform barriers by 11% on average, and 37 meV per formula unit at most."], "starting_state": {"r²SCAN+rVV10": {"a_b_c_A": [5.339, 5.104, 5.141], "angles_deg": [91.5, 91.4, 91.3], "volume_per_cation_site_A3": 34.99, "by_element": {"Ba": {"coordination": 7.0, "bond_A": 2.614, "bader_charge_e": 1.54}, "Zr": {"coordination": 6.5, "bond_A": 2.15, "bader_charge_e": 2.69}, "O": {"coordination": 3.3, "bond_A": 2.151, "bader_charge_e": -1.35}}, "mean_anion_shifts_from_fluorite_A": {"tetragonal_along_a": 0.366, "polar_along_c": 0.265, "antipolar_along_c": 0.263}, "mean_stress_in_the_plane_GPa": 5.7}, "gap_eV": {"r²SCAN+rVV10": 4.2, "HSE06": 5.29}}, "uniform_reversal": {"by the tetragonal structure": {"motion": "The threefold oxygens go back through their fluorite sites, and the same layers end polar.", "no_band_to_a_reversed_state": "In r²SCAN+rVV10 the reversed state relaxed to a structure nearer to the tetragonal phase. It ended 0.20 Å rms from the pure tetragonal phase, with 1 atom over 0.7 Å from its sites, and 12% of the way to the polar phase.", "barrier_to_the_tetragonal_phase_meV_per_formula_unit": {"r²SCAN+rVV10": 23.7, "HSE06": 21.7}, "r²SCAN+rVV10": {"tetragonal_minimum": "yes", "anions'_mean_travel_against_the_cations_A": 0.255, "effective_charge_of_an_anion_over_that_travel_e": -1.96, "images": {"charge_switched_uC_per_cm2": [0.0, 6.2, 12.8, 19.0, 24.1, 36.0, 45.0], "energy_meV_per_formula_unit": [0.0, 5.3, 15.4, 22.0, 23.5, 17.5, 11.4], "largest_force_left_eV_per_A": 0.03}}, "top": {"r²SCAN+rVV10": {"a_b_c_A": [5.287, 5.126, 5.137], "angles_deg": [91.3, 92.1, 91.7], "volume_per_cation_site_A3": 34.76, "by_element": {"Ba": {"coordination": 7.3, "bond_A": 2.611, "bader_charge_e": 1.54}, "Zr": {"coordination": 6.2, "bond_A": 2.138, "bader_charge_e": 2.69}, "O": {"coordination": 3.1, "bond_A": 2.14, "bader_charge_e": -1.35}}, "mean_anion_shifts_from_fluorite_A": {"tetragonal_along_a": 0.321, "polar_along_c": 0.123, "antipolar_along_c": 0.111}, "mean_stress_in_the_plane_GPa": 3.2}, "gap_eV": {"r²SCAN+rVV10": 4.37, "HSE06": 5.49}}}, "with the layers changing roles": {"motion": "The spacer layers turn polar as the polar ones turn into spacers. Halfway is the Pbcn structure, or the tetragonal one where the antipolar shift vanishes.", "barrier_meV_per_formula_unit": {"r²SCAN+rVV10": 39.3, "r²SCAN": 36.7, "PBEsol": 37.4, "HSE06": 36.2}, "polarisation_uC_per_cm2": {"r²SCAN+rVV10": 44.0, "r²SCAN": 41.3, "PBEsol": 44.9, "LDA": 47.4}, "steepest_slope_as_a_field_there_and_back_MV_per_cm": {"r²SCAN+rVV10": [6.8, 6.8], "r²SCAN": [6.6, 6.3], "PBEsol": [6.4, 6.7], "LDA": [6.8, 6.5]}, "reversed_state's_energy_meV_per_formula_unit": {"r²SCAN+rVV10": 18.3, "r²SCAN": 16.7, "LDA": 17.9}, "antipolar_shift_near_halfway_A": {"r²SCAN+rVV10": 0.06, "r²SCAN": 0.06, "PBEsol": 0.03, "LDA": 0.02}, "r²SCAN+rVV10": {"polarisation_normal_to_the_film_uC_per_cm2": 25.0, "anions'_mean_travel_against_the_cations_A": 0.498, "effective_charge_of_an_anion_over_that_travel_e": -1.96, "images": {"charge_switched_uC_per_cm2": [0.0, 2.4, 5.9, 10.8, 22.7, 28.1, 38.6, 52.1, 65.3, 74.0, 81.5, 88.0], "energy_meV_per_formula_unit": [0.0, 1.1, 4.3, 11.2, 19.5, 24.2, 25.2, 22.5, 29.1, 39.1, 33.8, 23.1, 18.3], "largest_force_left_eV_per_A": 0.08}}, "top": {"r²SCAN+rVV10": {"a_b_c_A": [5.299, 5.128, 5.129], "angles_deg": [91.3, 92.0, 91.5], "volume_per_cation_site_A3": 34.8, "by_element": {"Ba": {"coordination": 6.9, "bond_A": 2.558, "bader_charge_e": 1.54}, "Zr": {"coordination": 6.2, "bond_A": 2.137, "bader_charge_e": 2.69}, "O": {"coordination": 3.1, "bond_A": 2.14, "bader_charge_e": -1.35}}, "mean_anion_shifts_from_fluorite_A": {"tetragonal_along_a": 0.319, "polar_along_c": -0.099, "antipolar_along_c": 0.122}, "mean_stress_in_the_plane_GPa": 3.0}, "gap_eV": {"r²SCAN+rVV10": 4.25, "HSE06": 5.35}}}, "across the cation planes": {"motion": "The threefold oxygens go on through a plane of cations, by the Pbcm structure. That moves charge the opposite way to the other two routes.", "barrier_meV_per_formula_unit": {"r²SCAN+rVV10": 139.0, "r²SCAN": 149.3, "PBEsol": 140.4, "LDA": 142.0, "HSE06": 167.4}, "polarisation_uC_per_cm2": {"r²SCAN+rVV10": 67.8, "r²SCAN": 69.9, "PBEsol": 67.7, "LDA": 67.1}, "steepest_slope_as_a_field_there_and_back_MV_per_cm": {"r²SCAN+rVV10": [14.9, 13.8], "r²SCAN": [15.9, 14.3], "PBEsol": [16.1, 14.3], "LDA": [16.7, 14.9]}, "reversed_state's_energy_meV_per_formula_unit": {"r²SCAN+rVV10": 2.3, "r²SCAN": 1.4, "PBEsol": 1.7, "LDA": 2.5}, "r²SCAN+rVV10": {"polarisation_normal_to_the_film_uC_per_cm2": 38.6, "anions'_mean_travel_against_the_cations_A": 0.74, "effective_charge_of_an_anion_over_that_travel_e": -2.03, "images": {"charge_switched_uC_per_cm2": [0.0, 8.1, 18.8, 31.8, 48.2, 67.1, 86.1, 102.6, 116.2, 127.0, 135.6], "energy_meV_per_formula_unit": [0.0, 7.8, 35.1, 77.1, 119.3, 138.4, 119.0, 76.7, 36.2, 10.4, 2.3], "largest_force_left_eV_per_A": 0.04}}, "top": {"r²SCAN+rVV10": {"a_b_c_A": [5.371, 5.043, 5.094], "angles_deg": [92.7, 91.6, 91.6], "volume_per_cation_site_A3": 34.43, "by_element": {"Ba": {"coordination": 7.3, "bond_A": 2.638, "bader_charge_e": 1.53}, "Zr": {"coordination": 5.9, "bond_A": 2.134, "bader_charge_e": 2.67}, "O": {"coordination": 3.0, "bond_A": 2.124, "bader_charge_e": -1.34}}, "mean_anion_shifts_from_fluorite_A": {"tetragonal_along_a": 0.354, "polar_along_c": 0.627, "antipolar_along_c": 0.623}, "mean_stress_in_the_plane_GPa": 6.8}, "gap_eV": {"r²SCAN+rVV10": 3.89, "HSE06": 4.93}}}}, "easiest_uniform_route": {"r²SCAN+rVV10": "with the layers changing roles", "r²SCAN": "with the layers changing roles", "PBEsol": "with the layers changing roles", "HSE06": "with the layers changing roles"}, "lowest_free_path_found": {"search": "PET-MAD relaxed 8 paths, towards 2 reversed states. The one that was kept, by its r²SCAN+rVV10 top, began as the route across the cation planes, taken by single rows of oxygen. It has 8 high summits in PET-MAD, of which r²SCAN+rVV10 refined 1.", "barrier_meV_per_formula_unit": {"r²SCAN+rVV10": 32.3, "r²SCAN": 33.2, "PBEsol": 28.5, "LDA": 30.2, "HSE06": 35.5}, "r²SCAN+rVV10": {"barrier_eV_per_cell": 1.03, "barrier_over_the_lowest_uniform_one": 0.82, "rows_of_oxygen_at_the_top": {"under a fifth of the way": 0, "on their way": 3, "over four fifths of the way": 5}}, "top": {"r²SCAN+rVV10": {"a_b_c_A": [5.365, 5.061, 5.132], "angles_deg": [92.1, 91.2, 91.5], "volume_per_cation_site_A3": 34.79, "by_element": {"Ba": {"coordination": 7.0, "bond_A": 2.608, "bader_charge_e": 1.54}, "Zr": {"coordination": 6.5, "bond_A": 2.147, "bader_charge_e": 2.68}, "O": {"coordination": 3.3, "bond_A": 2.147, "bader_charge_e": -1.34}}, "mean_anion_shifts_from_fluorite_A": {"tetragonal_along_a": 0.287, "polar_along_c": 0.858, "antipolar_along_c": 0.855}, "mean_stress_in_the_plane_GPa": 4.4}, "gap_eV": {"r²SCAN+rVV10": 4.22, "HSE06": 5.29}}}, "changes": {"from": "ZrO2 with Ba on 3.12% of the cation sites and compensating vacancies on 1.56% of the O sites, as a (111) film at 0% biaxial strain", "the barrier to uniform reversal with the layers changing roles, in meV per formula unit": {"r²SCAN+rVV10": -15.1, "r²SCAN": -14.2, "PBEsol": -13.6, "HSE06": -13.1, "methods_agree_on_the_sign": "yes"}, "the barrier to uniform reversal across the cation planes, in meV per formula unit": {"r²SCAN+rVV10": 12.7, "r²SCAN": 12.4, "PBEsol": 10.7, "HSE06": 12.2, "methods_agree_on_the_sign": "yes"}, "the barrier on the lowest free path found, in meV per formula unit": {"methods_agree_on_the_sign": "yes"}, "the polarisation that reverses across the cation planes, in μC/cm²": {"r²SCAN+rVV10": 4.4, "r²SCAN": 5.1, "PBEsol": 4.2, "LDA": 3.9, "methods_agree_on_the_sign": "yes"}}, "r²SCAN+rVV10_structure_at_the_top_with_the_layers_changing_roles": {"cell_A": [[10.596, -0.074, -0.168], [-0.199, 10.253, -0.168], [-0.199, -0.074, 10.256]], "fractional_positions": {"Ba": "0.9873 0.9814 0.9997", "Zr": "0.0128 0.0076 0.5224; 0.9857 0.2553 0.2730; 0.9926 0.2647 0.7801; 0.0113 0.5012 0.0343; 0.0136 0.4950 0.5215; 0.9883 0.7605 0.2818; 0.0174 0.7324 0.7546; 0.2368 0.9913 0.2670; 0.2458 0.9970 0.7683; 0.2577 0.2391 0.0154; 0.2600 0.2553 0.5195; 0.2439 0.4905 0.2715; 0.2448 0.4922 0.7824; 0.2614 0.7495 0.0260; 0.2540 0.7560 0.5183; 0.5122 0.0033 0.0240; 0.5014 0.0038 0.5224; 0.4881 0.2542 0.2765; 0.4983 0.2612 0.7768; 0.5060 0.4998 0.0277; 0.5064 0.5015 0.5296; 0.4919 0.7560 0.2806; 0.5014 0.7520 0.7708; 0.7370 0.9940 0.2766; 0.7388 0.0115 0.7610; 0.7534 0.2524 0.0262; 0.7604 0.2583 0.5235; 0.7386 0.4928 0.2809; 0.7497 0.5055 0.7799; 0.7463 0.7407 0.0318; 0.7579 0.7561 0.5279", "O": "0.1690 0.1116 0.1258; 0.0808 0.1129 0.3687; 0.1768 0.1041 0.6089; 0.1094 0.1268 0.8516; 0.0960 0.3679 0.1521; 0.1460 0.3731 0.3999; 0.1050 0.3675 0.6460; 0.1480 0.3700 0.9019; 0.1738 0.6004 0.1224; 0.0871 0.6186 0.3843; 0.1582 0.6223 0.6417; 0.0952 0.6064 0.8812; 0.1158 0.8443 0.1576; 0.1429 0.8757 0.4022; 0.1027 0.8703 0.6415; 0.1626 0.8553 0.8828; 0.4173 0.1418 0.1220; 0.3352 0.1405 0.3734; 0.4182 0.1485 0.6242; 0.3536 0.1292 0.8784; 0.3491 0.3786 0.1484; 0.3954 0.3847 0.4003; 0.3543 0.3881 0.6499; 0.3975 0.3783 0.8990; 0.4155 0.6390 0.1313; 0.3347 0.6404 0.3774; 0.4111 0.6426 0.6268; 0.3500 0.6306 0.8823; 0.3563 0.8873 0.1460; 0.3911 0.8817 0.3983; 0.3548 0.8856 0.6451; 0.4166 0.8748 0.8970; 0.6639 0.1085 0.1284; 0.5799 0.1063 0.3712; 0.6592 0.1230 0.6220; 0.5974 0.1258 0.8807; 0.5973 0.3651 0.1485; 0.6431 0.3665 0.4019; 0.6058 0.3807 0.6540; 0.6494 0.3838 0.9013; 0.6595 0.6066 0.1380; 0.5848 0.6132 0.3860; 0.6606 0.6271 0.6422; 0.6006 0.6291 0.8943; 0.5973 0.8634 0.1458; 0.6438 0.8673 0.4011; 0.6015 0.8802 0.6499; 0.6863 0.8884 0.9057; 0.8986 0.1568 0.1295; 0.8322 0.1407 0.3804; 0.9151 0.1422 0.6271; 0.8422 0.1502 0.8708; 0.8460 0.3940 0.1497; 0.8925 0.3846 0.4012; 0.8540 0.3866 0.6532; 0.8967 0.3978 0.8986; 0.9155 0.6423 0.1281; 0.8320 0.6432 0.3799; 0.9098 0.6314 0.6211; 0.8511 0.6697 0.8751; 0.8417 0.8705 0.1619; 0.8918 0.8854 0.4088; 0.8580 0.8787 0.6737"}}, "run_times": ["tighter r²SCAN+rVV10 relaxations of the phases in our DFT code, 6 runs (95 atoms): 59 to 166 s each on 8 vCPUs (AMD EPYC, Intel Xeon).", "one route's r²SCAN+rVV10 relaxations and elastic bands in our DFT code, with starts and steps from PET-MAD, 3 runs (95 atoms): 567 to 1,060 s each on 8 vCPUs (AMD EPYC, Intel Xeon).", "a search for paths with PET-MAD, and its r²SCAN+rVV10 saddles in our DFT code, 2 runs (95 atoms): 1,314 to 2,584 s each on 16 vCPUs (Intel Xeon).", "r²SCAN+rVV10 single points in our DFT code, with a search for lower electronic states and Bader charges (95 atoms): 1,119 s on 8 vCPUs (AMD EPYC).", "the phases, bands and saddle relaxed again in r²SCAN, in our DFT code, with steps from PET-MAD (95 atoms): 772 s on 8 vCPUs (AMD EPYC).", "tighter r²SCAN relaxations of the phases in our DFT code (95 atoms): 233 s on 8 vCPUs (AMD EPYC).", "r²SCAN single points in our DFT code, with a search for lower electronic states (95 atoms): 1,318 s on 8 vCPUs (Intel Xeon).", "the phases, bands and saddle relaxed again in PBEsol, in our DFT code, with steps from PET-MAD (95 atoms): 958 s on 8 vCPUs (Intel Xeon).", "tighter PBEsol relaxations of the phases in our DFT code (95 atoms): 250 s on 8 vCPUs (Intel Xeon).", "PBEsol single points in our DFT code, with a search for lower electronic states (95 atoms): 268 s on 8 vCPUs (Intel Xeon).", "the phases, bands and saddle relaxed again in LDA, in our DFT code, with steps from PET-MAD (95 atoms): 821 s on 8 vCPUs (AMD EPYC).", "tighter LDA relaxations of the phases in our DFT code (95 atoms): 394 s on 8 vCPUs (Intel Xeon).", "LDA single points in our DFT code, with a search for lower electronic states (95 atoms): 428 s on 8 vCPUs (Intel Xeon).", "HSE06 single points in our DFT code, with a search for lower electronic states (95 atoms): 2,615 s on 16 vCPUs (Intel Xeon).", "r²SCAN+rVV10 single points in our DFT code, with a search for lower electronic states and Berry phases (95 atoms): 4,819 s on 8 vCPUs (Intel Xeon).", "r²SCAN single points in our DFT code, with a search for lower electronic states and Berry phases (95 atoms): 879 s on 8 vCPUs (AMD EPYC).", "PBEsol single points in our DFT code, with a search for lower electronic states and Berry phases (95 atoms): 1,416 s on 8 vCPUs (Intel Xeon).", "LDA single points in our DFT code, with a search for lower electronic states and Berry phases (95 atoms): 215 s on 8 vCPUs (AMD EPYC)."]}